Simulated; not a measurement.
{"formula": "Na2Sb4O7", "space_group": "C2/c", "property": "Mössbauer parameters", "of": {"nucleus": "121Sb"}, "method": {"name": "r²SCAN", "program": "dft", "known_error": "In our tests its isomer shifts missed 16 measured ones by 0.5 mm/s on average, and its quadrupole couplings missed 83 measured ones of various elements, three of them Sb's, by 10% in the median."}, "notes": ["The parameters are for atoms at rest. Velocities are for the γ ray of 37.13 keV. The coupling is eQVzz, for the ground level's tabulated quadrupole moment Q of −543 mb (Stone, IAEA, INDC(NDS)-0833, 2021). A site's number counts its element's sites in the structure's order.", "The isomer shift is against InSb, from the density at the nucleus by a straight line that is fitted to the measured shifts of 16 sites. In our tests that line put InSb itself at +0.47 mm/s, and not at zero. How well it ranks similar crystals hasn't been tested.", "Spin–orbit coupling is left out, which can move the gradients at and beside Sb. In our tests it moved some heavy elements' by next to nothing, and Bi's in Bi₂Se₃ by over half.", "The remaining notes are on the crystal's structure and ground state.", "The gap in r²SCAN is typically 20 to 30% too narrow, by our tests."], "values": {"sites": {"Sb1": {"isomer_shift_mm_per_s": -2.2, "quadrupole_coupling_mm_per_s": 16.35, "Vzz_1e21_V_per_m2": -37.3, "asymmetry": 0.06, "Vzz_axis": "at 39° to its shortest bond (to O)"}, "Sb2": {"isomer_shift_mm_per_s": -2.33, "quadrupole_coupling_mm_per_s": 17.33, "Vzz_1e21_V_per_m2": -39.5, "asymmetry": 0.53, "Vzz_axis": "at 43° to its shortest bond (to O)"}}, "mean_isomer_shift_mm_per_s": -2.27}, "structure": {"cell": {"a": 11.259, "b": 16.712, "c": 5.688, "beta": 117}, "sites": [["Na", "8f", 0.0801, 0.0931, 0.0731], ["Sb", "8f", 0.1421, 0.2453, 0.682], ["Sb", "8f", 0.214, 0.4318, 0.2758], ["O", "4e", 0, 0.8044, 0.25], ["O", "8f", 0.1357, 0.1357, 0.4932], ["O", "8f", 0.2067, 0.3158, 0.0422], ["O", "8f", 0.1935, 0.0131, 0.8996]], "relaxed_in": "r²SCAN", "starting_structure": "a measured one from the Crystallography Open Database"}, "ground_state": {"method": "r²SCAN", "program": "dft", "energy_above_hull_meV_per_atom": 0, "magnetic_order": "none"}, "notes_on_the_results": {"notes": ["By Löwdin's projections, Sb1's valence shell holds 1.63 s and 1.99 p electrons, of which the p orbital along the axis of Vzz holds 0.92 electrons, and the two across it 0.54 each on average; Sb2's valence shell holds 1.65 s and 2.01 p electrons, of which the p orbital along the axis of Vzz holds 0.92 electrons, and the two across it 0.54 each on average. These counts move charge from anions to cations, so they compare only between sites with like neighbours, and to about 0.03 electron. In our tests such counts followed large changes of a gradient, but not always those of about 10%. In a few test crystals an s electron was worth about −19 mm/s of shift, and a p electron +1."]}, "run_times": {"this_property": ["r²SCAN single point with electric field gradients (26 atoms, 96 k-points): 12 s on 16 vCPUs (AMD EPYC).", "r²SCAN single point (26 atoms, 96 k-points): 23 s on 16 vCPUs (AMD EPYC).", "Together these used 9.3 vCPU-minutes."]}}